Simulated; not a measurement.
{"formula": "Pd6Zn5", "space_group": "Immm", "property": "orbital make-up of the electronic states", "method": {"name": "r²SCAN, with Löwdin's projections of the states", "program": "our DFT code", "known_error": "In our tests on 61 crystals, our DFT code and VASP agreed within 0.05 eV on a centre and 1 point on a share nine times in ten, but another choice of orbitals often changes a share by 10 to 60% of itself, and typically moves a centre by 0.1 eV, or by 0.3 for an early metal's d and 0.7 for a metal's p."}, "notes": ["Our DFT code projects the states on free atoms' orbitals, made orthogonal by Löwdin's method, and our own script averages over energy, so counts and shares are approximate.", "A shell's centre is the mean energy of the middle 80% of its filled states, over all its element's atoms, and its marks are the means around their 10% and 90% points. Its count includes its share of the bonds, so a formally empty shell has one too.", "In our tests against measurement (in arXiv:1505.05245 and arXiv:2007.11150), r²SCAN put the d states of Zn and Cd 1.6 to 3.2 eV too high.", "Energies are from the Fermi level, and states are counted down to −12 eV, or −17 for Zn 3d. A shell may have gaps between its marks, so its centre is a mean and needn't be a level. Weight in a distant band can pull a mark far out, and the centre too.", "Densities of states are of both spins, and are converged to about 5%, except beside narrow peaks and in dips. Those at the Fermi level are averaged over about 0.1 eV, so beside a steep edge they take in its tail."], "caution": "Some of these results are doubtful; see the notes after them.", "structure": {"cell": {"a": 4.234, "b": 5.978, "c": 12.643}, "sites": [["Pd", "4g", 0, 0.2575, 0], ["Pd", "8l", 0, 0.2454, 0.3358], ["Zn", "2b", 0, 0.5, 0.5], ["Zn", "4i", 0, 0, 0.165], ["Zn", "4j", 0.5, 0, 0.3326]], "relaxed_in": "r²SCAN", "starting_structure": "a calculated one from the Alexandria database"}, "values": {"filled_shells": {"Pd 4d": {"electrons_per_atom": 9.6, "centre_eV": -3.2, "lower_mark_eV": -5.4, "upper_mark_eV": -1.9}, "Zn 3d": {"electrons_per_atom": 10.0, "centre_eV": -7.48, "lower_mark_eV": -7.9, "upper_mark_eV": -6.6}}, "states_at_the_fermi_level_per_eV_per_atom": 0.2, "mean_states_per_eV_per_atom_in_ranges_from_the_fermi_level": {"−1.5 to 0 eV": 0.26, "−0.3 to 0 eV": 0.18, "0 to 0.3 eV": 0.29, "0 to 1.5 eV": 0.31}, "shares_at_the_fermi_level_percent": {"Pd 4d": 29, "Zn 3d": 1, "the rest": 70}, "states_at_the_fermi_level_per_eV_per_atom_of_its_element": {"Pd 4d": 0.11, "Zn 3d": 0.006}}, "ground_state": {"method": "r²SCAN", "program": "our DFT code", "energy_above_hull_meV_per_atom": 46, "magnetic_order": "none"}, "notes_on_the_results": {"notes": ["Within 1.5 eV of the Fermi level the density of states, per eV and atom and averaged over about 0.1 eV, is highest (0.57) at the lower end of that range. Within 1.5 eV of the Fermi level it is lowest (0.17) at −0.30 eV.", "The rest of the states lies in shells that aren't named, such as most elements' outer s, or in no orbital, as between the atoms. At the Fermi level it is so large that the named shells are a poor description. Most metals' empty p shells aren't projected on, so their neighbours' counts and shares take in part of that weight."]}, "run_times": {"this_property": ["Our DFT code, r²SCAN single point with density of states (11 atoms, 9×9×9 k-mesh, 16×16×16 k-mesh for the density of states): 45 s on 16 vCPUs (AMD EPYC)."]}}